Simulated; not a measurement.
{"film": "amorphous InGaZnO₄ of low density (5.53 g/cm³)", "defect": "one added H", "method": "Plane-wave PAW DFT in VASP 6.6.1, with the potentials In_d, Ga_d_GW, Zn, O and H, at 450 eV, in a periodic amorphous cell of about 72 metal atoms, made self-consistent at the one k-point (¼, ¼, ¼). Each run begins with a rough one in PBEsol, which in a charged cell gives a BRMIX warning, as it starts from neutral atoms. Every run is a single point at a structure that r²SCAN relaxed in our DFT code, in a cell that a learned potential had quenched. A defect's structure is a minimum from a search about one site. It needn't be the lowest there, nor its charge the stable one. The cell has one defect for about 100 O, and a uniform background cancels any charge. Its O are matched to the perfect film's by the least movement, which also names any vacant site, and a distance from the defect is from the nearest of that site and its H. The O K edge is the absorption of X-rays by one O's 1s electron, in the dipole approximation, as the mean of three polarisations. The cell is made self-consistent, without spin, with a whole 1s electron or half of one taken from that O and from the cell, in the meta-GGA r²SCAN or LAK. With that density held, the empty levels are found at four special k-points. A line's energy is its level, plus the cost in total energy of the whole hole in the same functional, plus one constant for each method, which puts crystalline ZnO's highest peak at 537.6 eV, the median of seven published spectra, which span 1.1 eV. Lines are Gaussians, 1 eV wide at half height, and there are no vibrations or excitations of a second electron. Everything is for 528 to 548 eV. The edge is where the cross-section first reaches 0.25 Mb, the mean energy is weighted by it, and a peak is a maximum that stands out by 3% of the highest. An initial-state shift is the depth of r²SCAN's 1s level with no hole, less the mean in the perfect cell. For that, the levels of the half of the atoms that lie furthest from the defect are aligned with the perfect cell's. The O is the hydroxyl's, or at a vacancy the one within 4 Å whose level the vacancy changes most, up or down. It's compared with the O at the same site of the perfect film. A film's spectrum would be the mean over all its O. The initial-state shifts aren't corrected for the charged defect's periodic images or background. In, Ga and Zn count as bonded to O within 2.65, 2.35 and 2.5 Å, and to H within 2.45, 2.2 and 2.25, and H to O within 1.3.", "film's_making": "The film is modelled by 8 cubic, periodic and stoichiometric cells of 168 atoms, with no surface and no hydrogen of their own. A learned potential cooled each from a melt, at 10 K/ps from 1,900 to 700 K, in a swollen box that it then released, which left it less dense, with wider voids. r²SCAN relaxed the cells to zero pressure, though a cube keeps a shear stress of about 1 GPa, and aged them: it put a vacancy (neutral, and +2) or a proton at each O, or a hydride beside each metal atom, relaxed, undid that and relaxed again, and kept any form that was over 0.04 eV lower with no O–O or metal–metal bond. A wider search can still find lower ones. A sputtered or ALD film isn't made so, and its structure may differ.", "known_errors": "At three sites in r²SCAN with a whole hole, a 3×3×3 mesh in place of the four k-points changed the cross-section by 1% on average, and moved the edge and peaks by at most 0.1 eV, though a faint peak can come or go. No larger cell was tried, and no second code has repeated a spectrum.", "lab_check": "Six measured peaks of crystalline β-Ga₂O₃, In₂O₃ and Mg(OH)₂ were compared with our nearest ones. On the scale that we had fixed beforehand, from the highest peaks of ZnO and MgO, r²SCAN's with a whole hole were 1.0 eV off on average, or 30% of the peaks' spacing, which misses our bar of 15%. That matched different peaks of MgO, so after seeing the spectra we set the scale here on ZnO alone. On it the miss is 0.5 eV (15%) with a whole hole in either functional, which is no fresh test. Half a hole does as well on the oxides, but gives no separate first peak in the hydroxide. The heights weren't checked, and we found no measured spectrum of a film like these or of a defect.", "series": "O K edges: added H atoms in amorphous InGaZnO₄ of low density (5.53 g/cm³)", "cell": {"name": "cell 5, site 166, from a later search", "atoms_with_no_defect": "In24 Ga24 Zn24 O96", "side_Å": 13.09, "film's_density_g/cm³": 5.53}, "charge": "+1", "hydrogen_is": "a hydroxyl", "atoms_within_4_Å_of_the_defect_or_described_below,_by_their_numbers_in_this_cell,_xyz_in_Å": "H 168: 0.00 0.00 0.00; O 97: -0.11 -0.94 -0.24; O 100: -0.51 2.12 0.31; Zn 53: -2.04 -1.20 -0.44; O 110: 2.36 -0.60 0.48; Ga 36: 1.55 -2.24 -0.24; Zn 59: 1.39 -1.00 2.16; Ga 25: 2.54 0.64 -0.99; O 144: -2.77 0.40 0.57; Zn 68: 0.15 -1.39 -2.58; O 156: 1.77 -0.21 -2.47; O 75: -1.63 -0.74 -2.55; Ga 24: -2.34 2.12 0.11; O 166: -0.26 -0.91 3.13; O 159: 2.30 2.42 -0.77; O 112: 1.23 -2.93 1.44; Zn 64: -1.46 1.18 -2.95; O 104: 0.62 -3.11 -1.61; In 18: 0.45 3.39 -1.08; O 153: 0.06 2.39 -2.83; O 77: -1.84 -3.21 0.35; In 0: 0.39 3.09 2.14; O 163: 2.28 2.24 2.13; Zn 57: -1.17 0.70 3.59; O 102: -2.81 2.16 -1.76", "O": "atom 97", "is": "a hydroxyl's O", "neighbours_(and_how_many_O_each_metal_has)": "Zn at 1.96 Å (5 O), Ga at 2.10 Å (5 O), Zn at 2.40 Å (5 O); H at 0.973 Å", "from_the_defect_Å": 0.97, "in_the_perfect_film": "Zn at 1.93 Å (5 O), Zn at 1.95 Å (5 O), Ga at 1.98 Å (5 O), Zn at 2.36 Å (5 O)", "moved_from_there_Å": 0.16, "initial-state_shift_in_r²SCAN_eV": 0.32, "of_which_the_change_from_the_perfect_film_eV": 1.04, "absorption_in_the_perfect_film": {"cross-section_in_Mb_at_every_0.5_eV_from_528_eV": {"r²SCAN, whole hole": "0.00 0.00 0.00 0.00 0.01 0.03 0.09 0.18 0.29 0.44 0.64 0.92 1.05 0.91 0.78 0.76 0.68 0.61 0.59 0.63 0.64 0.62 0.66 0.63 0.57 0.57 0.64 0.69 0.73 0.73 0.63 0.53 0.48 0.40 0.33 0.31 0.29 0.30 0.33 0.35 0.35", "r²SCAN, half a hole": "0.00 0.00 0.00 0.01 0.04 0.08 0.14 0.21 0.30 0.41 0.60 0.84 0.96 0.93 0.93 0.90 0.79 0.70 0.69 0.71 0.71 0.78 0.79 0.69 0.65 0.70 0.78 0.85 0.91 0.86 0.76 0.70 0.61 0.51 0.44 0.38 0.37 0.40 0.42 0.42 0.41", "LAK, whole hole": "0.00 0.00 0.00 0.00 0.01 0.04 0.11 0.19 0.30 0.45 0.65 0.90 1.00 0.86 0.77 0.74 0.64 0.58 0.57 0.60 0.60 0.60 0.64 0.60 0.53 0.56 0.64 0.68 0.70 0.69 0.61 0.52 0.46 0.38 0.33 0.30 0.29 0.31 0.33 0.35 0.34"}, "peaks_in_eV_(and_Mb)": {"r²SCAN, whole hole": "533.9 (1.05), 539.1 (0.66), 542.2 (0.74)", "r²SCAN, half a hole": "534.0 (0.96), 538.7 (0.80), 542.0 (0.91)", "LAK, whole hole": "533.9 (1.01), 539.0 (0.64), 542.2 (0.71)"}, "edge_eV": {"r²SCAN, whole hole": 531.84, "r²SCAN, half a hole": 531.74, "LAK, whole hole": 531.78}, "mean_energy_eV": {"r²SCAN, whole hole": 538.82, "r²SCAN, half a hole": 539.12, "LAK, whole hole": 538.8}}, "absorption_with_the_defect": {"cross-section_in_Mb_at_every_0.5_eV_from_528_eV": {"r²SCAN, whole hole": "0.00 0.00 0.00 0.00 0.00 0.00 0.00 0.01 0.02 0.07 0.16 0.29 0.46 0.76 1.17 1.32 1.10 0.90 0.81 0.73 0.73 0.79 0.89 0.99 0.92 0.82 0.71 0.58 0.58 0.64 0.60 0.52 0.47 0.45 0.40 0.35 0.30 0.27 0.27 0.26 0.29", "r²SCAN, half a hole": "0.00 0.00 0.00 0.00 0.00 0.00 0.00 0.02 0.04 0.08 0.13 0.20 0.29 0.44 0.74 0.94 0.92 0.90 0.86 0.75 0.74 0.80 0.92 1.06 1.22 1.25 1.01 0.85 0.86 0.85 0.79 0.70 0.65 0.60 0.54 0.47 0.39 0.34 0.31 0.32 0.35", "LAK, whole hole": "0.00 0.00 0.00 0.00 0.00 0.00 0.00 0.01 0.03 0.08 0.20 0.34 0.51 0.79 1.17 1.31 1.08 0.86 0.77 0.71 0.70 0.76 0.84 0.92 0.86 0.78 0.69 0.57 0.56 0.61 0.58 0.50 0.45 0.45 0.41 0.35 0.30 0.27 0.27 0.26 0.28"}, "peaks_in_eV_(and_Mb)": {"r²SCAN, whole hole": "535.4 (1.33), 539.5 (0.99), 542.5 (0.64)", "r²SCAN, half a hole": "535.6 (0.95), 540.3 (1.27)", "LAK, whole hole": "535.4 (1.32), 539.5 (0.92), 542.6 (0.61)"}, "edge_eV": {"r²SCAN, whole hole": 533.34, "r²SCAN, half a hole": 533.81, "LAK, whole hole": 533.19}, "mean_energy_eV": {"r²SCAN, whole hole": 539.3, "r²SCAN, half a hole": 540.09, "LAK, whole hole": 539.25}}, "change_from_the_perfect_film_eV": {"edge": {"r²SCAN, whole hole": 1.5, "r²SCAN, half a hole": 2.07, "LAK, whole hole": 1.41}, "mean energy": {"r²SCAN, whole hole": 0.48, "r²SCAN, half a hole": 0.97, "LAK, whole hole": 0.45}}, "run_times": ["r²SCAN ground state, with core levels and field gradients, in VASP, 2 runs (168 to 169 atoms): 653 to 672 s each on 16 vCPUs (AMD EPYC, Intel Xeon).", "r²SCAN single point with a core hole, and its absorption at that density, in VASP, 2 runs (168 to 169 atoms): 1,799 to 2,515 s each on 16 vCPUs (AMD EPYC, Intel Xeon).", "r²SCAN single point with half a core hole, and its absorption at that density, in VASP, 2 runs (168 to 169 atoms): 1,882 to 2,361 s each on 16 vCPUs (AMD EPYC, Intel Xeon).", "LAK single point with a core hole, and its absorption at that density, in VASP, 2 runs (168 to 169 atoms): 2,394 to 2,872 s each on 16 vCPUs (AMD EPYC).", "LAK ground state, with core levels and field gradients, in VASP, 2 runs (168 to 169 atoms): 580 to 625 s each on 16 vCPUs (Intel Xeon)."]}